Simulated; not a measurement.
{"formula": "V2Ni6Pt", "space_group": "C2/m", "property": "orbital make-up of the electronic states", "method": {"name": "r²SCAN, with Löwdin's projections of the states", "program": "our DFT code", "known_error": "In our tests on 61 crystals, our DFT code and VASP agreed within 0.05 eV on a centre and 1 point on a share nine times in ten, but another choice of orbitals often changes a share by 10 to 60% of itself, and typically moves a centre by 0.1 eV, or by 0.3 for an early metal's d and 0.7 for a metal's p."}, "notes": ["Our DFT code projects the states on free atoms' orbitals, made orthogonal by Löwdin's method, and our own script averages over energy, so counts and shares are approximate.", "A shell's centre is the mean energy of the middle 80% of its filled states, over all its element's atoms, and its marks are the means around their 10% and 90% points. Its count includes its share of the bonds, so a formally empty shell has one too.", "Energies are from the Fermi level, and states are counted down to −12 eV, or −17 for V 3d. A shell may have gaps between its marks, so its centre is a mean and needn't be a level. Weight in a distant band can pull a mark far out, and the centre too.", "Densities of states are of both spins, and are converged to about 5%, except beside narrow peaks and in dips. Those at the Fermi level are averaged over about 0.1 eV, so beside a steep edge they take in its tail.", "The rest of the states lies in shells that aren't named, such as most elements' outer s, or in no orbital, as between the atoms. Most metals' empty p shells aren't projected on, so their neighbours' counts and shares take in part of that weight.", "These states are calculated without spin–orbit coupling, which would split Pt 5d."], "structure": {"cell": {"a": 8.092, "b": 3.534, "c": 7.611, "beta": 109.26}, "sites": [["V", "4i", 0.3218, 0, 0.7622], ["Ni", "4i", 0.0028, 0, 0.3382], ["Ni", "4i", 0.3331, 0, 0.1189], ["Ni", "4i", 0.3342, 0, 0.4474], ["Pt", "2a", 0, 0, 0]], "relaxed_in": "r²SCAN", "starting_structure": "a calculated one from the Alexandria database"}, "values": {"filled_shells": {"V 3d": {"electrons_per_atom": 3.9, "centre_eV": -2.47, "lower_mark_eV": -5.1, "upper_mark_eV": -0.4}, "Ni 3d": {"electrons_per_atom": 8.8, "centre_eV": -2.04, "lower_mark_eV": -3.9, "upper_mark_eV": -0.6}, "Pt 5d": {"electrons_per_atom": 8.9, "centre_eV": -4.44, "lower_mark_eV": -5.8, "upper_mark_eV": -1.3}}, "states_at_the_fermi_level_per_eV_per_atom": 0.83, "mean_states_per_eV_per_atom_in_ranges_from_the_fermi_level": {"−1.5 to 0 eV": 1.71, "−0.3 to 0 eV": 1.22, "0 to 0.3 eV": 0.64, "0 to 1.5 eV": 1.06}, "shares_at_the_fermi_level_percent": {"Ni 3d": 58, "V 3d": 25, "Pt 5d": 5, "the rest": 12}, "states_at_the_fermi_level_per_eV_per_atom_of_its_element": {"V 3d": 0.95, "Ni 3d": 0.72, "Pt 5d": 0.37}}, "ground_state": {"method": "r²SCAN", "program": "our DFT code", "energy_above_hull_meV_per_atom": 33, "magnetic_order": "none"}, "notes_on_the_results": {"notes": ["Within 1.5 eV of the Fermi level the density of states, per eV and atom and averaged over about 0.1 eV, is highest (2.27) at −1.20 eV. Within 1.5 eV of the Fermi level it is lowest (0.54) at +0.30 eV."]}, "run_times": {"this_property": ["Our DFT code, r²SCAN single point with density of states (9 atoms, 11×11×11 k-mesh, 21×21×21 k-mesh for the density of states): 2.0 min on 16 vCPUs (AMD EPYC)."]}}